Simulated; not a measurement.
{"formula": "LaPdSb", "space_group": "P6_3/mmc", "property": "orbital make-up of the electronic states", "method": {"name": "r²SCAN+rVV10, with Löwdin's projections of the states", "program": "our DFT code", "known_error": "In our tests on 61 crystals, our DFT code and VASP agreed within 0.05 eV on a centre and 1 point on a share nine times in ten, but another choice of orbitals often changes a share by 10 to 60% of itself, and typically moves a centre by 0.1 eV, or by 0.3 for an early metal's d and 0.7 for a metal's p."}, "notes": ["Our DFT code projects the states on free atoms' orbitals, made orthogonal by Löwdin's method, and our own script averages over energy, so counts and shares are approximate.", "A shell's centre is the mean energy of the middle 80% of its filled states, over all its element's atoms, and its marks are the means around their 10% and 90% points. Its count includes its share of the bonds, so a formally empty shell has one too.", "Energies are from the Fermi level, and states are counted down to −12 eV, or −17 for La 5d, Sb 5s and Sb 5p. A shell may have gaps between its marks, so its centre is a mean and needn't be a level. Weight in a distant band can pull a mark far out, and the centre too.", "Densities of states are of both spins, and are converged to about 5%, except beside narrow peaks and in dips. Those at the Fermi level are averaged over about 0.1 eV, so beside a steep edge they take in its tail.", "The rest of the states lies in shells that aren't named, such as most elements' outer s, or in no orbital, as between the atoms. Most metals' empty p shells aren't projected on, so their neighbours' counts and shares take in part of that weight.", "The d shell of La is wide enough to take in part of the neighbours' states, so its weight in the filled states and at the Fermi level can be too high.", "The f shell of La is empty in the free atom, so its count is mixed in from other states, and its weight in the filled states and at the Fermi level depends much on the projection.", "These states are calculated without spin–orbit coupling, which would split Sb 5p.", "The remaining notes are on the crystal's structure and ground state.", "A crystal with this formula and space group has been made, but this one began from another, predicted structure, and needn't have the same arrangement of atoms."], "structure": {"cell": {"a": 4.602, "c": 16.491}, "sites": [["La", "2a", 0, 0, 0], ["La", "2b", 0, 0, 0.25], ["Pd", "4f", "1/3", "2/3", 0.1316], ["Sb", "4f", "1/3", "2/3", 0.6208]], "relaxed_in": "r²SCAN+rVV10", "starting_structure": "a calculated one from the Alexandria database"}, "values": {"filled_shells": {"La 5d": {"electrons_per_atom": 2.0, "centre_eV": -2.86, "lower_mark_eV": null, "upper_mark_eV": -1.0}, "La 4f": {"electrons_per_atom": 0.2, "centre_eV": -2.05, "lower_mark_eV": -4.7, "upper_mark_eV": -0.7}, "Pd 4d": {"electrons_per_atom": 9.3, "centre_eV": -3.43, "lower_mark_eV": -4.7, "upper_mark_eV": -2.0}, "Sb 5s": {"electrons_per_atom": 1.5, "centre_eV": -9.99, "lower_mark_eV": -10.3, "upper_mark_eV": -6.9}, "Sb 5p": {"electrons_per_atom": 3.7, "centre_eV": -3.06, "lower_mark_eV": -5.0, "upper_mark_eV": -1.1}}, "states_at_the_fermi_level_per_eV_per_atom": 0.19, "mean_states_per_eV_per_atom_in_ranges_from_the_fermi_level": {"−1.5 to 0 eV": 0.45, "−0.3 to 0 eV": 0.066, "0 to 0.3 eV": 0.85, "0 to 1.5 eV": 0.63}, "shares_at_the_fermi_level_percent": {"La 5d": 61, "Sb 5p": 10, "Pd 4d": 5, "La 4f": 4, "Sb 5s": 1, "the rest": 19}, "states_at_the_fermi_level_per_eV_per_atom_of_its_element": {"La 5d": 0.34, "La 4f": 0.025, "Pd 4d": 0.029, "Sb 5s": 0.004, "Sb 5p": 0.055}}, "ground_state": {"method": "r²SCAN+rVV10", "program": "our DFT code", "energy_above_hull_meV_per_atom": 6, "magnetic_order": "none"}, "notes_on_the_results": {"notes": ["Part of La 5d lies far down, among the s bands, which pull its lower mark down to −7.4 eV, so that isn't given as a value.", "Within 1.5 eV of the Fermi level the density of states, per eV and atom and averaged over about 0.1 eV, is highest (1.66) at the upper end of that range. Within 1.5 eV of the Fermi level it is lowest (0.055) at −0.20 eV.", "The remaining notes are on the crystal's structure and ground state.", "The crystal lies 6 meV per atom above another structure of this formula, one from the Materials Project in space group P6_3/mmc too but with its atoms arranged differently."]}, "run_times": {"this_property": ["Our DFT code, r²SCAN+rVV10 single point with density of states (12 atoms, 243 k-points, 1,156-point k-mesh for the density of states): 21 s on 16 vCPUs (AMD EPYC)."]}}